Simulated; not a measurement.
{"formula": "Tl3DyAc2Te6", "space_group": "C2/m", "property": "refractive index and optical absorption", "method": {"name": "r²SCAN+rVV10 by independent particles, moved to HSE06's gap, without excitons, local fields, phonons or spin–orbit coupling", "program": "our DFT code", "known_error": "We have no test with 4f electrons held in the core, and in our tests on 54 other crystals with direct gaps over 1.2 eV, it missed the refractive index measured below the gap by 3% on average."}, "notes": ["If p, d or f levels of Tl and Te form a band edge, spin–orbit coupling mixes them, which can brighten a weak or forbidden transition, though not one that parity forbids, and can shrink the spread between polarisations. The 4f electrons of Dy are held in the core, so every transition from or to them is missing, and the real crystal can absorb light below these onsets.", "The onsets share the error of HSE06's gap. In our tests on six semiconductors with 4f electrons in the core, HSE06's gap was narrower than the measured one, mostly an edge of absorption, by 0.35 eV on average and by up to 0.6.", "Coordinates of k are in the reciprocal axes of the conventional cell.", "The remaining notes are on the crystal's structure and ground state.", "Dy is calculated as trivalent, with its 4f electrons held in the core, so their moment and levels are left out. Its PAW file is pslibrary's, regenerated with an added f projector that was set by agreement with VASP.", "The gap in r²SCAN+rVV10 is typically 20 to 30% too narrow, by our tests.", "With spin–orbit coupling a gap in r²SCAN+rVV10 is usually too narrow, so it needn't be nearer the real one than the gap without.", "The ground state's values with spin–orbit coupling are our DFT code's without it, plus the changes that VASP finds in r²SCAN, since our DFT code can't add it with our PAW files that hold 4f electrons in the core."], "caution": "Some of these results are doubtful; see the notes after them.", "values": {"refractive_index_at_long_wavelengths": 2.88, "electronic_permittivity": 8.27, "refractive_index_at_589_nm": 3.29, "birefringence_at_long_wavelengths": 0.014, "birefringence_at_589_nm": 0.006, "abbe_number": null, "onset_of_direct_absorption_at_1_per_μm_eV": 2.42, "onset_above_band_gap_eV": 0.96, "onset_of_direct_absorption_at_10_per_μm_eV": 2.91, "direct_absorption_at_589_nm_per_μm": 0.06, "efficiency_of_an_ideal_solar_cell_0.5_μm_thick_by_direct_absorption_percent": 8.1}, "structure": {"cell": {"a": 8.078, "b": 13.965, "c": 8.471, "beta": 108.5}, "sites": [["Tl", "2a", 0, 0, 0], ["Tl", "4g", 0, 0.3288, 0], ["Dy", "2d", 0, 0.5, 0.5], ["Ac", "4h", 0, 0.1659, 0.5], ["Te", "4i", 0.2631, 0, 0.73], ["Te", "8j", 0.2316, 0.343, 0.7245]], "relaxed_in": "r²SCAN+rVV10", "starting_structure": "a calculated one from the Alexandria database"}, "ground_state": {"method": "r²SCAN+rVV10", "program": "our DFT code", "energy_above_hull_meV_per_atom": 26, "magnetic_order_without_4f_moments": "none"}, "notes_on_the_results": {"notes": ["Every transition is moved up by 0.20 eV, which makes the least direct gap 2.01 eV, as in HSE06. The band gap in HSE06 is 1.46 eV, and without phonons nothing is absorbed between the two.", "The transition across r²SCAN+rVV10's least direct gap, at the zone-boundary point k = (0, 0, 0.5), is weak: its Kane energy 2|p|²/m is 0.24 eV, as a mean over polarisations. The first transition at that point whose mean Kane energy is 1 eV or more lies 0.93 eV higher.", "Direct absorption that is under 1 per μm, but can still matter in a thick piece, begins at the least direct gap of 2.01 eV.", "Some polarisation reaches 1 per μm at 2.37 eV, and at 2.45 eV all of them do, a spread of 0.09 eV. The first polarisation lies at 53° from a and the last along b, 90° apart.", "Up to 9 eV, the mean ε₂, smoothed by 0.1 eV, has a peak of 17 at 4.3 eV.", "Light of 589 nm lies above the direct gap, so the index there is the real part of a complex one, which we haven't tested and which can change fast with the wavelength. The mean index rises by 0.4909 from 656 to 486 nm, for an Abbe number of 4.7, which doesn't count, since the crystal absorbs at or near those wavelengths.", "Sunlight (AM1.5G) offers 30.6 mA/cm² above the band gap of 1.46 eV, of which a film 500 nm thick on a mirror, with no reflection at its front, absorbs 7.9 by direct transitions. With only the radiative loss of a perfect absorber with that gap, a film's efficiency would be 8.1%. With so indirect a gap a real film also absorbs with a phonon's help, as silicon does, and could be far more efficient.", "Spin–orbit coupling, which is left out, narrows the least direct gap by an estimated 0.21 eV, and may move the onsets by as much. The absorption at 589 nm could then be much stronger.", "The remaining notes are on the crystal's structure and ground state.", "The ground state's band edges weren't searched for again with spin–orbit coupling, so its gap with that may be too wide."]}, "run_times": {"this_property": ["Our DFT code, HSE06 single point with band energies (12 atoms, 3×3×3 k-mesh, bands at 7 k-points): 7.6 min on 32 vCPUs (Intel Xeon).", "Our DFT code, r²SCAN+rVV10 single point with independent-particle optics, 2 runs (12 atoms, 36 k-points): 93 s (1 k-point for the optics, 55 empty bands) and 34 min (106 empty bands, k·p interpolation between the k-points) on 4 vCPUs (Intel Xeon).", "Together these used 6.4 vCPU-hours."]}}